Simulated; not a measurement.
{"formula": "Y5TiN6", "space_group": "C2/m", "property": "vacancy", "of": {"defect": "Y vacancy", "site": ["Y", "4g", 0, 0.3352, 0], "charge": 0}, "method": {"name": "r²SCAN supercell, relaxed in a fixed cell", "program": "dft", "known_error": "In 25 pure metals the vacancy's energy was 0.3 eV from the measured one on average and up to 1.1 eV off; no alloy or metallic compound was checked, and of magnetic compounds only two oxides, whose O vacancies were 0.3 and 0.9 eV too high."}, "notes": ["It is in a supercell of 60 atoms that repeats every 9.6 Å.", "In the compound the chemical potential of Y is at most its element's, and wherever it is lower, the vacancy costs less by as much.", "An element's sites are numbered in the order in which the structure lists them."], "structure": {"cell": {"a": 5.856, "b": 10.136, "c": 5.849, "beta": 109.52}, "sites": [["Y", "2a", 0, 0, 0], ["Y", "4g", 0, 0.3352, 0], ["Y", "4h", 0, 0.1668, 0.5], ["Ti", "2d", 0, 0.5, 0.5], ["N", "4i", 0.2657, 0, 0.7388], ["N", "8j", 0.2358, 0.3434, 0.7376]], "relaxed_in": "r²SCAN", "starting_structure": "a guess, made by putting other elements into a known structure and scaling its cell"}, "values": {"formation_energy_with_its_atom_put_in_its_element_eV": 3.67, "the_same_with_no_atom_moved_eV": 6.58, "element_as": "hcp Y (space group P6_3/mmc, ferromagnetic in r²SCAN, unlike the real metal; the moments lower that metal by about 40 meV per Y atom)", "change_of_net_moment_muB": 0.0}, "ground_state": {"method": "r²SCAN", "program": "dft", "energy_above_hull_meV_per_atom": 83, "magnetic_order": "none"}, "notes_on_the_results": {"notes": ["Of the sites that DFT relaxed, the cheapest is Y2.", "Relaxing moves the nearest atoms: 6 N by 0.07 to 0.27 Å outwards.", "A learned potential (PET-OMat) gave DFT its first guesses, and found no other low minimum by pushing the atoms around this vacancy. Also relaxed: Y1, 0.32 eV higher (its largest move is Ti's 0.28 Å); Y3, 0.83 eV higher (its largest move is Ti's 0.27 Å). That comparison is only on the relaxation's coarser k-points.", "The remaining notes are on the crystal's structure and ground state.", "The ground state's Fermi level lies about 1.1 eV above a gap of about 0.3 eV, with 1 electron between them for every 12 atoms."]}, "run_times": {"this_property": ["The learned potential PET-OMat, relaxations of a supercell with a vacancy (59 atoms, 3 defect positions): 56 s on 16 vCPUs (AMD EPYC).", "r²SCAN relaxation in a fixed cell, 4 runs (24 k-points): from 29 s to 65 s (both of those: 59 atoms, 6 steps) on 16 vCPUs (Intel Xeon), summing to 3.0 min.", "r²SCAN single point, 12 runs: from 23 s (59 atoms, 24 k-points) to 2.4 min (60 atoms, 180 k-points) on 16 vCPUs (Intel Xeon), summing to 12 min.", "r²SCAN single point (12 atoms, 120 k-points): 15 s on 4 vCPUs (Intel Xeon).", "Together these used 4.3 vCPU-hours.", "Its runs, timed or not, include those on the perfect crystal, but not any shared ones behind its element's energy."]}}